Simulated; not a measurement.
{"formula": "Sr2ZrO4", "space_group": "I4/mmm", "property": "Seebeck coefficient against doping and temperature", "of": {"carriers": "holes"}, "method": {"name": "Boltzmann equation at a constant relaxation time, on HSE06's bands with spin–orbit coupling, as our own script fitted them to its levels and r²SCAN's", "program": "The DFT code and BoltzTraP2 26.3.1", "known_error": "In our only tests with gaps over 1 eV in r²SCAN, on three oxides and TiCoSb, whose gaps reach 2.2 eV, it fell short of all 14 measured coefficients, typically by a third."}, "notes": ["BoltzTraP2 interpolated the bands from 190 k-points that symmetry leaves distinct, and misses further points near the edges by about 1 meV.", "Each mass is that of one parabolic band with as many holes and the same conductivity or Seebeck coefficient.", "The values without an axis are for grains of all orientations side by side.", "While one sign of carrier conducts, the coefficient depends on how the relaxation time changes with energy, and not on its length. The second set of values has scattering in proportion to the density of states, which in doped crystals missed measurements by more, nearly always falling short, and sometimes had the wrong sign.", "Doping only moves the Fermi level in the static crystal's bands, which is crude at 10²¹ per cm³. Phonon drag and polarons are left out, and whether the crystal can be so doped or so heated isn't calculated.", "The remaining notes are on the crystal's structure and ground state.", "The gap in r²SCAN is typically 20 to 30% too narrow, by our tests."], "caution": "Some of these results are doubtful; see the notes after them.", "structure": {"cell": {"a": 4.12, "c": 12.752}, "sites": [["Sr", "4e", 0, 0, 0.3528], ["Zr", "2a", 0, 0, 0], ["O", "4c", 0, 0.5, 0], ["O", "4e", 0, 0, 0.1653]], "relaxed_in": "r²SCAN", "starting_structure": "a calculated one from the Materials Project"}, "values": {"net_doping_per_cm3": [1e+18, 1e+19, 1e+20, 1e+21], "seebeck_coefficient_microvolt_per_K": {"300 K": [631, 433, 240, 79], "600 K": [721, 522, 326, 145], "900 K": [785, 587, 390, 203]}, "seebeck_coefficient_with_scattering_by_density_of_states_microvolt_per_K": {"300 K": [578, 380, 192, 41], "600 K": [663, 465, 268, 83], "900 K": [717, 519, 321, 130]}, "seebeck_coefficient_by_axis_microvolt_per_K": {"a": {"300 K": [631, 433, 240, 77], "600 K": [719, 521, 324, 144], "900 K": [785, 587, 390, 204]}, "c": {"300 K": [631, 433, 240, 80], "600 K": [722, 524, 327, 147], "900 K": [785, 587, 390, 202]}}, "conductivity_over_relaxation_time_1e18_per_ohm_m_s": {"300 K": [0.018, 0.18, 1.8, 16], "600 K": [0.015, 0.15, 1.4, 12], "900 K": [0.01, 0.1, 1.0, 9.0]}, "conductivity_over_relaxation_time_by_axis_1e18_per_ohm_m_s": {"a": {"300 K": [0.013, 0.13, 1.3, 11], "600 K": [0.01, 0.1, 1.0, 8.6], "900 K": [0.0074, 0.074, 0.73, 6.4]}, "c": {"300 K": [0.028, 0.28, 2.8, 25], "600 K": [0.023, 0.23, 2.3, 19], "900 K": [0.017, 0.17, 1.6, 14]}}, "fermi_level_below_the_valence_band_top_eV": {"300 K": [-0.13, -0.07, 0.0, 0.11], "600 K": [-0.31, -0.19, -0.07, 0.08], "900 K": [-0.54, -0.36, -0.18, 0.02]}, "conductivity_mass_in_electron_masses": {"300 K": [1.6, 1.6, 1.6, 1.8], "600 K": [1.9, 1.9, 2.0, 2.3], "900 K": [2.7, 2.7, 2.7, 3.1]}, "seebeck_mass_in_electron_masses": {"300 K": [2.9, 2.9, 2.9, 2.7], "600 K": [2.9, 2.9, 2.9, 2.9], "900 K": [3.2, 3.2, 3.2, 3.3]}, "highest_power_factor_over_relaxation_time_1e10_W_per_m_K2_s": {"300 K": 13, "600 K": 26, "900 K": 37}, "doping_at_that_power_factor_per_cm3": {"300 K": 3e+20, "600 K": 7e+20, "900 K": 1e+21}, "seebeck_coefficient_at_that_power_factor_microvolt_per_K": {"300 K": 147, "600 K": 167, "900 K": 203}, "gap_of_these_bands_eV": 4.73}, "ground_state": {"method": "r²SCAN", "program": "dft", "energy_above_hull_meV_per_atom": 34, "magnetic_order": "none"}, "notes_on_the_results": {"notes": ["The bands are r²SCAN's, corrected by a fit to HSE06's own levels at 53 k-points. Near the edges the fit misses a point that is left out of it by about 7 meV, on average.", "The bands have a gap of 4.73 eV, against a gap of 3.77 eV in r²SCAN with spin–orbit coupling.", "Within 0.3 eV of their top, the valence bands have maxima at the zone-boundary point k = (0.5, 0.5, 0) (2 valleys), at Γ (one valley, 0.21 eV lower) and at Γ (one valley, 0.29 eV lower). Here k is in the reciprocal axes of the conventional cell. Valleys with a barrier of under 15 meV between them count as one.", "The highest power factor is sought among the dopings of 10¹⁷ to 10²¹ per cm³ that give the coefficient the carriers' own sign, and leave the Fermi level within 0.5 eV of the gap. At 900 K it is still rising at one of those limits.", "The remaining notes are on the crystal's structure and ground state.", "Another structure of this formula, one built by analogy in space group P4_2/ncm, lies 20 meV per atom below the crystal."]}, "run_times": {"this_property": ["r²SCAN+SOC single point with band energies, 3 runs (7 atoms, 100 k-points): from 8 s (bands at 48 k-points) to 15 s (bands at 103 k-points) on 16 vCPUs (AMD EPYC), summing to 32 s.", "r²SCAN+SOC single point with band energies, 3 runs (7 atoms, 100 k-points): from 9 s (bands at 4 k-points) to 13 s (bands at 12 k-points) on 4 vCPUs (AMD EPYC), summing to 33 s.", "Gaussian-process model of a hybrid's correction to the bands, 3 runs: 1 to 2 s each on 4 vCPUs (Intel Xeon), summing to 5 s.", "HSE06+SOC single point with band energies, 2 runs (7 atoms, 75 k-points, light settings): 33 s (bands at 23 k-points) and 41 s (bands at 18 k-points) on 16 vCPUs (AMD EPYC).", "BoltzTraP2, band interpolation and Boltzmann transport (7 atoms, 11 bands, 190 irreducible k-points): 6 s on 4 vCPUs (Intel Xeon).", "BoltzTraP2, band interpolation and search for valleys (7 atoms, 11 bands, 190 irreducible k-points): 3 s on 4 vCPUs (Intel Xeon).", "Together these used 31 vCPU-minutes."]}}